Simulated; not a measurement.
{"formula": "Hg2CdZnS4", "space_group": "I-42m", "property": "spin–orbit splittings at the band edges", "method": {"name": "r²SCAN with spin–orbit coupling", "program": "dft", "known_error": "In our tests on 11 semiconductors with no atom heavier than tellurium, r²SCAN's split-off energies were typically 5% under the measured ones (in Carrier and Wei, arXiv:cond-mat/0403409), while its gaps are usually too narrow, and its spin splittings have had only one test against measurement (Sakano et al., arXiv:1205.3005)."}, "notes": ["The bands, and so the gap, were made self-consistent with spin–orbit coupling, with no atom moved."], "caution": "Some of these results are doubtful; see the notes after them.", "values": {"r²SCAN_gap_without_the_coupling_eV": 0.76, "r²SCAN_gap_with_the_coupling_eV": 0.75, "valence_top_at": "Γ", "conduction_bottom_at": "Γ", "valence_spin_splitting_meV": 3, "valence_spin_splitting_coefficient_α_eV_Å": 0.22, "conduction_spin_splitting_meV": 0, "conduction_spin_splitting_coefficient_α_eV_Å": 0.07}, "structure": {"cell": {"a": 5.783, "c": 11.514}, "sites": [["Hg", "4d", 0, 0.5, 0.25], ["Cd", "2a", 0, 0, 0], ["Zn", "2b", 0, 0, 0.5], ["S", "8i", 0.2349, 0.2349, 0.3835]], "relaxed_in": "r²SCAN", "starting_structure": "a calculated one from the Alexandria database"}, "ground_state": {"method": "r²SCAN", "program": "dft", "energy_above_hull_meV_per_atom": 24, "magnetic_order": "none"}, "notes_on_the_results": {"notes": ["r²SCAN's gap with the coupling, 0.75 eV, is well under HSE06's with spin–orbit coupling, 1.36, which can make the spin splittings many times too large.", "Without the coupling, the valence edge at Γ has three levels within 122 meV. With it, the second pair of levels there lies 22 meV lower than the first, and the third 140 meV lower. The closest fit to one threefold level has a split-off energy of 39 meV. That doesn't count as a value, since unrelated levels can fit so small an energy by chance.", "Without the coupling, the conduction edge isn't a threefold level that lies clear of the other bands, so it gets no split-off energy.", "Spins at the valence edge: the band's two branches lie 2.6 meV apart. The edge lies 0.006 Å⁻¹ from Γ, where time reversal makes them meet, and under 1 meV higher than the band there. Near Γ they part by 2αk, with a linear coefficient α of 0.22 eV Å across [0 0 1] and next to nothing along it. The two branches carry next to no spin.", "Spins at the conduction edge: the band's two branches lie within 1 meV of each other. Near Γ they part by 2αk, with a linear coefficient α of 0.07 eV Å across [0 0 1] and next to nothing along it. The spins turn the opposite way to k as k goes round the point, in Dresselhaus's pattern. Their component along any one axis makes up at most 50% of their squared length, with each direction of k weighted by its splitting squared.", "The remaining notes are on the crystal's structure and ground state.", "Without spin–orbit coupling, a narrow gap in r²SCAN of a compound of Sb, Te, Hg or Tl can be too wide as well as too narrow."]}, "run_times": {"this_property": ["r²SCAN+SOC single point with band energies (8 atoms, 75 k-points, with a search for the band edges): 49 s on 16 vCPUs (AMD EPYC)."]}}